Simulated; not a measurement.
{"formula": "Ca3IrSn3", "space_group": "C2/m", "property": "Bader charges", "method": {"name": "r²SCAN, with Bader's analysis of the density", "program": "our DFT code", "known_error": "In our tests on over 100 crystals, our DFT code's and VASP's mean charges of an element differed by 0.01 e in the median, and by about 0.3 e at most, in perchlorates, where our DFT code's match a calculation with all the electrons."}, "notes": ["Sites are numbered by element in the order of the structure's list, and are given only where an element's atoms differ by 0.05 e or more.", "A Bader charge is not an oxidation state: in a salt it's usually smaller, and in an alloy it also counts how the atoms share the space.", "Our own script averages the atoms' charges, and gives any maximum of the density on a bond between two like atoms of a non-metal or metalloid to those atoms.", "Electrons between the atoms, as in an electride, count as an atom's unless the density has a maximum there.", "The values leave out spin–orbit coupling."], "structure": {"cell": {"a": 11.262, "b": 4.607, "c": 15.261, "beta": 109.16}, "sites": [["Ca", "4i", 0.0221, 0, 0.3852], ["Ca", "4i", 0.0985, 0, 0.919], ["Ca", "4i", 0.2408, 0, 0.2398], ["Ir", "4i", 0.2576, 0, 0.6113], ["Sn", "4i", 0.3426, 0, 0.4618], ["Sn", "4i", 0.3837, 0, 0.9226], ["Sn", "4i", 0.4661, 0, 0.7599]], "relaxed_in": "r²SCAN", "starting_structure": "a calculated one from the Alexandria database"}, "values": {"mean_charges_e": {"Ca": 1.38, "Ir": -1.66, "Sn": -0.82}, "charges_of_unlike_sites_e": {"Sn1": -0.03, "Sn2": -1.33, "Sn3": -1.11}, "mean_basin_volumes_Å3": {"Ca": 15.2, "Ir": 31.4, "Sn": 36.6}}, "ground_state": {"method": "r²SCAN", "program": "our DFT code", "energy_above_hull_meV_per_atom": 0, "magnetic_order": "none"}, "run_times": {"this_property": ["Our DFT code, r²SCAN single point with Bader charges (14 atoms, 288 k-points): 22 s on 16 vCPUs (AMD EPYC)."]}}